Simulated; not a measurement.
{"formula": "TaSBr", "space_group": "F-43m", "property": "band gap", "method": {"name": "HSE06, without phonons or spin–orbit coupling", "program": "dft", "known_error": "In our one test on a magnet of a 4d or 5d metal HSE06's gap was about 2 eV wider than the measured one, and in 44 magnetic insulators of 3d metals it missed by 0.7 eV on average."}, "notes": ["The least direct gap is taken within one spin.", "Spin–orbit coupling, which is left out, may change this gap.", "An atomic sphere holds only a third to three quarters of a 4d or 5d ion's spin.", "The remaining notes are on the crystal's structure and ground state.", "The magnetic orders were compared without spin–orbit coupling, which is strong on Ta, and can change which is lowest.", "r²SCAN can choose the wrong magnetic order, or give one to a crystal that really has none."], "caution": "The crystal's structure or ground state is in some doubt; see the notes after the results.", "values": {"band_gap_eV": 0.81, "gap_type": "between opposite spins", "valence_top_at": "X", "conduction_bottom_at": "X", "least_direct_gap_eV": 1.21, "least_direct_gap_at": "L", "band_gap_with_spin_orbit_eV": null, "sizes_of_the_largest_moments_within_atomic_spheres_μB": {"Ta": 0.33}}, "structure": {"cell": {"a": 10.283}, "sites": [["Ta", "16e", 0.0998, 0.0998, 0.0998], ["S", "16e", 0.8701, 0.8701, 0.8701], ["Br", "16e", 0.371, 0.371, 0.371]], "relaxed_in": "r²SCAN", "starting_structure": "a calculated one, made by putting other elements into a structure from the Materials Project or the Crystallography Open Database and relaxing it with the learned potential PET-OMat"}, "ground_state": {"method": "r²SCAN", "program": "dft", "energy_above_hull_meV_per_atom": 32, "band_gap_eV": 0.31, "band_gap_with_spin_orbit_eV": 0.3, "magnetic_order": "ferromagnetic", "kind_of_order_is_decided_in_this_method": false}, "notes_on_the_results": {"notes": ["The valence top is in the majority spin, and the conduction bottom in the other.", "HSE06 with spin–orbit coupling isn't set up here for magnets. The change that the coupling makes in r²SCAN would leave a gap of 0.80 eV, but what it does to this partly filled shell there needn't hold in HSE06.", "The remaining notes are on the crystal's structure and ground state.", "The magnetic order is undecided, since the lowest states are too close to rank with confidence.", "A distortion to a lower symmetry strains the crystal by up to 1.9% and shifts atoms by up to 0.09 Å, which is averaged out in the structure that is given."]}, "run_times": {"this_property": ["HSE06 single point with band energies (12 atoms, 3×3×3 k-mesh, bands at 3 k-points, spin-polarised): 38 s on 16 vCPUs (AMD EPYC).", "PBEsol+U single point (12 atoms, 2×2×2 k-mesh, spin-polarised): 4 s on 4 vCPUs (AMD EPYC 9R45).", "HSE06 single point (12 atoms, 3×3×3 k-mesh, spin-polarised): 57 s on 16 vCPUs (AMD EPYC).", "Together these used 26 vCPU-minutes."]}}